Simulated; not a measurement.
{"formula": "YBi4S7", "space_group": "Cm", "property": "relaxed structure and formation energy", "method": {"name": "r²SCAN+rVV10", "program": "dft", "known_error": "On compounds with a large volume per atom in our tests, it missed measured formation enthalpies by 0.06 eV per atom and volumes by 1.7% on average. Its competing phases and elements may have used any of our builds. Put on one zero, their energies agreed within 0.13 meV per atom in nine of ten, but about one magnetic run in fifty ended in another state."}, "notes": ["A learned potential took the relaxation's first steps, and DFT finished it. No distortion of lower symmetry was looked for, except any that an order of spins or orbitals brings, so the crystal may be unstable against one.", "The values with spin–orbit coupling rest on a further run, with no atom moved. All the others leave it out. In our tests on four compounds of Pb, formation energies lay 0.12 eV per atom below measured enthalpies on average without the coupling, and 0.03 below with it.", "The hull is built from a list of measured and predicted phases of these elements, in the same method. Most of those were relaxed by a learned potential and then loosely by DFT, which in a few left the potential's cell as it was.", "In our tests the cohesive energies of 22 transition metals missed by 0.4 eV per atom on average, and a compound carries its elements' errors in proportion.", "Without spin–orbit coupling, which lowers free atoms of Tl, Pb, Bi and Po, the cohesive energy is too high.", "The states at the Fermi level are averaged over about 0.1 eV.", "A label such as Bi1 counts that element's sites, in the structure's order.", "The formation energy is relative to hcp Y (ferromagnetic in r²SCAN+rVV10, unlike the real metal; the moments lower that metal by about 40 meV per Y atom), rhombohedral Bi and orthorhombic S₈.", "Our list of phases has no other structure of this formula, so none was compared."], "structure": {"cell": {"a": 13.609, "b": 3.987, "c": 11.879, "beta": 107.48}, "sites": [["Y", "2a", 0, 0, 0], ["Bi", "2a", 0.1108, 0, 0.4334], ["Bi", "2a", 0.2416, 0, 0.8702], ["Bi", "2a", 0.4253, 0, 0.6021], ["Bi", "2a", 0.7957, 0, 0.2567], ["S", "2a", 0.0691, 0, 0.647], ["S", "2a", 0.1513, 0, 0.217], ["S", "2a", 0.3948, 0, 0.0752], ["S", "2a", 0.4487, 0, 0.3851], ["S", "2a", 0.613, 0, 0.9399], ["S", "2a", 0.7723, 0, 0.4734], ["S", "2a", 0.844, 0, 0.7917]], "relaxed_in": "r²SCAN+rVV10", "before_relaxation": {"source": "a calculated one from the Alexandria database", "space_group": "Cm", "cell": {"a": 13.661, "b": 4.027, "c": 12.193, "beta": 107.45}, "sites": [["Y", "2a", 0, 0, 0], ["Bi", "2a", 0.1036, 0, 0.4366], ["Bi", "2a", 0.2428, 0, 0.8742], ["Bi", "2a", 0.4187, 0, 0.5991], ["Bi", "2a", 0.7863, 0, 0.2589], ["S", "2a", 0.0619, 0, 0.6479], ["S", "2a", 0.1436, 0, 0.2215], ["S", "2a", 0.3945, 0, 0.0723], ["S", "2a", 0.4433, 0, 0.3857], ["S", "2a", 0.6195, 0, 0.9525], ["S", "2a", 0.7639, 0, 0.4731], ["S", "2a", 0.8449, 0, 0.7964]]}}, "values": {"formation_energy_eV_per_atom": -0.777, "energy_above_hull_meV_per_atom": 75, "cohesive_energy_eV_per_atom": 3.78, "band_gap_eV": 0.0, "states_at_fermi_level_per_eV_per_atom": 0.23, "unenhanced_sommerfeld_coefficient_mJ_per_K2_per_mol_of_atoms": 0.54, "density_g_per_cm3": 6.21, "volume_Å3_per_atom": 25.62, "magnetic_order": "none", "formation_energy_with_spin_orbit_eV_per_atom": -0.708, "band_gap_with_spin_orbit_eV": 0.0, "states_at_fermi_level_with_spin_orbit_per_eV_per_atom": 0.26, "dimensions_of_bonding": 3, "is_polar": true, "nearest_neighbours_Å": {"Bi–S": 2.69, "Y–S": 2.73}, "neighbours": {"Y": "6 S at 2.73 to 2.77 Å [YS₆ octahedron, angles 86 to 96°]", "Bi1 and Bi2": "6 S at 2.69 to 2.97 Å [BiS₆ octahedron, uneven bonds, angles 78 to 102°]", "Bi3 and Bi4": "5 S at 2.69 to 2.96 Å [2 more S at 3.43 to 3.49 Å]", "S1": "4 Bi (2 at 2.73, 1 at 2.76 and 1 at 2.97 Å)", "S2": "3 Bi (2 at 2.74 and 1 at 2.79 Å) and 1 Y at 2.77 Å", "S3": "1 Bi at 2.69 Å and 2 Y at 2.75 Å", "S4 and S6": "5 Bi at 2.69 to 2.96 Å", "S5": "2 Y at 2.74 Å and 2 Bi at 2.93 Å", "S7": "1 Y at 2.73 Å and 2 Bi at 2.75 Å"}, "shortest_distances_of_other_pairs_Å": {"Y–Bi": 3.93, "Y–Y": 3.99, "Bi–Bi": 3.99}, "lowest_mixture_of_other_formulas": [{"formula": "Bi2S3", "space_group": "Pnma", "share_of_atoms": 0.764, "formation_energy_eV_per_atom": -0.454, "structure_is_from": "the Materials Project"}, {"formula": "Y2S3", "space_group": "Pnma", "share_of_atoms": 0.208, "formation_energy_eV_per_atom": -2.427, "structure_is_from": "the Materials Project"}, {"formula": "Bi", "share_of_atoms": 0.028}], "energy_above_that_mixture_meV_per_atom": 75}, "notes_on_the_results": {"notes": ["Through its 6 S, Y shares edges with 2 Y and 3 Bi, and corners with 5 Bi. Through its 5 to 6 S, each Bi shares edges with 0 to 3 Y and 2 to 8 Bi, and corners with 0 to 2 Y and 2 to 5 Bi (Bi–S–Bi 120 to 160°).", "The Y₂S₃ in the mixture lies 10 meV per atom below a measured form, which is in space group P2_1/m (COD 4030479).", "No lower state came from starting with parallel spins.", "Its Fermi level lies about 0.6 eV above a gap of about 1.2 eV, with 1 electron between them for every 12 atoms."]}, "run_times": {"relaxation_and_ground_state": ["The learned potential PET-MAD, first guess at the structure, which DFT may not use (12 atoms): 11 s on 4 vCPUs (Intel Xeon).", "r²SCAN+rVV10 single point (12 atoms, 36 k-points, spin-polarised): 24 s on 4 vCPUs (AMD EPYC).", "r²SCAN+rVV10 single point, 4 runs (12 atoms): from 10 s (120 k-points, light settings) to 38 s (400 k-points) on 16 vCPUs (AMD EPYC), summing to 80 s.", "r²SCAN+rVV10 relaxation (12 atoms, 120 k-points, 9 steps): 41 s on 16 vCPUs (AMD EPYC).", "r²SCAN+rVV10 single point with band energies (12 atoms, 160 k-points, bands at 236 k-points): 38 s on 16 vCPUs (AMD EPYC).", "r²SCAN+rVV10 single point with density of states (12 atoms, 80 k-points, 640-point k-mesh for the density of states): 25 s on 16 vCPUs (AMD EPYC).", "r²SCAN+rVV10+SOC single point with density of states (12 atoms, 80 k-points, 640-point k-mesh for the density of states): 99 s on 16 vCPUs (AMD EPYC).", "Together these used 78 vCPU-minutes."]}}